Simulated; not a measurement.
{"formula": "La2Ta2O7F2", "space_group": "C2/m", "property": "shifts of the vibrations at Γ with pressure", "method": {"name": "harmonic modes at Γ, from force constants by perturbation theory in r²SCAN, in cells with 2% less and more volume, with the shape and atoms relaxed", "program": "The DFT code, with our own scripts for the modes and their slopes", "known_error": "In our tests on 14 insulators without moments, half of 62 measured slopes, all under 10 cm⁻¹ per GPa, were met within 0.4, and nine in ten within 1.1."}, "notes": ["A Grüneisen parameter is −d ln ν/d ln V, and a slope is that times the frequency over the bulk modulus, both at zero pressure and 0 K.", "In our tests, two codes' Grüneisen parameters differed by up to 0.15 for lines above 170 cm⁻¹, and mostly by up to 0.4 for those from 90 to 150, and none under 90 was compared. For a line near 90 cm⁻¹ that pressure softens fast, they were −5.9 and −4.4.", "Polar modes are taken at their transverse frequencies.", "The cell's angles change too, so the axes' changes needn't add up to the volume's.", "The values leave out spin–orbit coupling.", "The remaining notes are on the crystal's structure and ground state.", "In a wide-gap oxide of Ti, V, Nb, Ta, Mo or W, the gap in r²SCAN is typically 0 to 15% below the measured edge of absorption, by our tests."], "values": {"highest_mode_slope_cm-1_per_GPa": 7.8, "highest_mode_gruneisen_parameter": 1.05, "least_gruneisen_parameter_of_modes_from_50_cm-1": -1.52, "modes": [{"frequency_cm-1": 55, "symmetry": "Bg", "allowed_in": "Raman", "gruneisen_parameter": 3.0, "slope_cm-1_per_GPa": 1.4, "kinetic_energy_and_motion": "Ta 93%"}, {"frequency_cm-1": 91, "symmetry": "Au", "allowed_in": "infrared", "gruneisen_parameter": 2.6, "slope_cm-1_per_GPa": 2.0, "kinetic_energy_and_motion": "Ta 49%, La 42%"}, {"frequency_cm-1": 94, "symmetry": "Bu", "allowed_in": "infrared", "gruneisen_parameter": 1.9, "slope_cm-1_per_GPa": 1.5, "kinetic_energy_and_motion": "La 49%, Ta 39%"}, {"frequency_cm-1": 113, "symmetry": "Ag", "allowed_in": "Raman", "gruneisen_parameter": 1.4, "slope_cm-1_per_GPa": 1.3, "kinetic_energy_and_motion": "La 84%"}, {"frequency_cm-1": 115, "symmetry": "Bg", "allowed_in": "Raman", "gruneisen_parameter": 1.7, "slope_cm-1_per_GPa": 1.6, "kinetic_energy_and_motion": "La 93%"}, {"frequency_cm-1": 138, "symmetry": "Ag", "allowed_in": "Raman", "gruneisen_parameter": 0.1, "slope_cm-1_per_GPa": 0.1, "kinetic_energy_and_motion": "Ta 49%, La 31%, O 16%"}, {"frequency_cm-1": 153, "symmetry": "Bu", "allowed_in": "infrared", "gruneisen_parameter": 0.7, "slope_cm-1_per_GPa": 0.9, "kinetic_energy_and_motion": "La 41%, O 26%, Ta 23%"}, {"frequency_cm-1": 178, "symmetry": "Au", "allowed_in": "infrared", "gruneisen_parameter": 3.04, "slope_cm-1_per_GPa": 4.5, "kinetic_energy_and_motion": "O 83%"}, {"frequency_cm-1": 190, "symmetry": "Ag", "allowed_in": "Raman", "gruneisen_parameter": 1.18, "slope_cm-1_per_GPa": 1.9, "kinetic_energy_and_motion": "La 54%, Ta 18%, O 16%"}, {"frequency_cm-1": 191, "symmetry": "Bu", "allowed_in": "infrared", "gruneisen_parameter": -1.52, "slope_cm-1_per_GPa": -2.4, "kinetic_energy_and_motion": "O 75%, F 18%"}, {"frequency_cm-1": 206, "symmetry": "Bu", "allowed_in": "infrared", "gruneisen_parameter": 1.49, "slope_cm-1_per_GPa": 2.6, "kinetic_energy_and_motion": "F 48%, O 27%, La 23%"}, {"frequency_cm-1": 218, "symmetry": "Au", "allowed_in": "infrared", "gruneisen_parameter": 1.16, "slope_cm-1_per_GPa": 2.1, "kinetic_energy_and_motion": "F 87%"}, {"frequency_cm-1": 221, "symmetry": "Ag", "allowed_in": "Raman", "gruneisen_parameter": 1.54, "slope_cm-1_per_GPa": 2.8, "kinetic_energy_and_motion": "F 65%, Ta 16%"}, {"frequency_cm-1": 224, "symmetry": "Bu", "allowed_in": "infrared", "gruneisen_parameter": 0.41, "slope_cm-1_per_GPa": 0.8, "kinetic_energy_and_motion": "O 79%"}, {"frequency_cm-1": 241, "symmetry": "Ag", "allowed_in": "Raman", "gruneisen_parameter": 1.16, "slope_cm-1_per_GPa": 2.3, "kinetic_energy_and_motion": "Ta 54%, O 23%"}, {"frequency_cm-1": 244, "symmetry": "Bu", "allowed_in": "infrared", "gruneisen_parameter": 1.59, "slope_cm-1_per_GPa": 3.2, "kinetic_energy_and_motion": "F 70%, O 20%"}, {"frequency_cm-1": 266, "symmetry": "Au", "allowed_in": "infrared", "gruneisen_parameter": -0.43, "slope_cm-1_per_GPa": -0.9, "kinetic_energy_and_motion": "O 99%"}, {"frequency_cm-1": 268, "symmetry": "Ag", "allowed_in": "Raman", "gruneisen_parameter": 0.92, "slope_cm-1_per_GPa": 2.0, "kinetic_energy_and_motion": "F 88%"}, {"frequency_cm-1": 280, "symmetry": "Bg", "allowed_in": "Raman", "gruneisen_parameter": 1.34, "slope_cm-1_per_GPa": 3.1, "kinetic_energy_and_motion": "O 86%"}, {"frequency_cm-1": 288, "symmetry": "Bg", "allowed_in": "Raman", "gruneisen_parameter": -0.25, "slope_cm-1_per_GPa": -0.6, "kinetic_energy_and_motion": "F 84%"}, {"frequency_cm-1": 288, "symmetry": "Ag", "allowed_in": "Raman", "gruneisen_parameter": 1.07, "slope_cm-1_per_GPa": 2.5, "kinetic_energy_and_motion": "O 73%"}, {"frequency_cm-1": 308, "symmetry": "Ag", "allowed_in": "Raman", "gruneisen_parameter": 0.45, "slope_cm-1_per_GPa": 1.2, "kinetic_energy_and_motion": "O 79%"}, {"frequency_cm-1": 319, "symmetry": "Bu", "allowed_in": "infrared", "gruneisen_parameter": 0.38, "slope_cm-1_per_GPa": 1.0, "kinetic_energy_and_motion": "O 88%"}, {"frequency_cm-1": 322, "symmetry": "Au", "allowed_in": "infrared", "gruneisen_parameter": 0.71, "slope_cm-1_per_GPa": 1.9, "kinetic_energy_and_motion": "O 100%"}, {"frequency_cm-1": 333, "symmetry": "Bg", "allowed_in": "Raman", "gruneisen_parameter": 1.69, "slope_cm-1_per_GPa": 4.7, "kinetic_energy_and_motion": "O 100%"}, {"frequency_cm-1": 357, "symmetry": "Ag", "allowed_in": "Raman", "gruneisen_parameter": -0.03, "slope_cm-1_per_GPa": -0.1, "kinetic_energy_and_motion": "O 82%"}, {"frequency_cm-1": 391, "symmetry": "Bu", "allowed_in": "infrared", "gruneisen_parameter": 0.35, "slope_cm-1_per_GPa": 1.1, "kinetic_energy_and_motion": "O 88%"}, {"frequency_cm-1": 403, "symmetry": "Bu", "allowed_in": "infrared", "gruneisen_parameter": 0.86, "slope_cm-1_per_GPa": 2.9, "kinetic_energy_and_motion": "O 79%"}, {"frequency_cm-1": 473, "symmetry": "Ag", "allowed_in": "Raman", "gruneisen_parameter": -0.03, "slope_cm-1_per_GPa": -0.1, "kinetic_energy_and_motion": "O 96%; stretches Ta–O"}, {"frequency_cm-1": 508, "symmetry": "Bu", "allowed_in": "infrared", "gruneisen_parameter": 1.55, "slope_cm-1_per_GPa": 6.5, "kinetic_energy_and_motion": "O 89%; stretches Ta–O"}, {"frequency_cm-1": 568, "symmetry": "Bg", "allowed_in": "Raman", "gruneisen_parameter": 1.62, "slope_cm-1_per_GPa": 7.7, "kinetic_energy_and_motion": "O 99%; stretches Ta–O"}, {"frequency_cm-1": 588, "symmetry": "Au", "allowed_in": "infrared", "gruneisen_parameter": 1.48, "slope_cm-1_per_GPa": 7.2, "kinetic_energy_and_motion": "O 100%; stretches Ta–O"}, {"frequency_cm-1": 620, "symmetry": "Ag", "allowed_in": "Raman", "gruneisen_parameter": 1.19, "slope_cm-1_per_GPa": 6.1, "kinetic_energy_and_motion": "O 97%; stretches Ta–O"}, {"frequency_cm-1": 655, "symmetry": "Bu", "allowed_in": "infrared", "gruneisen_parameter": 1.41, "slope_cm-1_per_GPa": 7.7, "kinetic_energy_and_motion": "O 97%; stretches Ta–O"}, {"frequency_cm-1": 715, "symmetry": "Ag", "allowed_in": "Raman", "gruneisen_parameter": 1.08, "slope_cm-1_per_GPa": 6.4, "kinetic_energy_and_motion": "O 98%; stretches Ta–O"}, {"frequency_cm-1": 890, "symmetry": "Bu", "allowed_in": "infrared", "gruneisen_parameter": 1.05, "slope_cm-1_per_GPa": 7.8, "kinetic_energy_and_motion": "O 99%; stretches Ta–O"}], "bulk_modulus_GPa": 120, "percent_change_of_axes_for_1_percent_of_volume": {"a": 0.52, "b": 0.19, "c": 0.03}}, "structure": {"cell": {"a": 15.532, "b": 3.915, "c": 6.719, "beta": 114.54}, "sites": [["La", "4i", 0.2991, 0, 0.3013], ["Ta", "4i", 0.0377, 0, 0.3073], ["O", "2a", 0, 0, 0], ["O", "4i", 0.0823, 0, 0.6634], ["O", "4i", 0.1757, 0, 0.4279], ["O", "4i", 0.4531, 0, 0.6588], ["F", "4i", 0.2884, 0, 0.9193]], "relaxed_in": "r²SCAN", "starting_structure": "a guess, made by putting other elements into another crystal's structure, and relaxing or resizing it with learned potentials"}, "ground_state": {"method": "r²SCAN", "program": "dft", "energy_above_hull_meV_per_atom": 0, "magnetic_order": "none"}, "notes_on_the_results": {"notes": ["A separate calculation of its harmonic spectrum, by frozen waves, found no imaginary mode at its own wavevectors."]}, "run_times": {"this_property": ["r²SCAN relaxation in a fixed cell, 9 runs (13 atoms, 240 k-points): from 12 s (2 steps) to 21 s (6 steps) on 16 vCPUs (AMD EPYC), summing to 2.5 min.", "r²SCAN DFPT Γ-point phonons with their ground state, 3 runs (13 atoms, 48 k-points): 19 to 45 s each on 16 vCPUs, summing to 1.7 min.", "Together these used 67 vCPU-minutes."]}}